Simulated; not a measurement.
{"reaction": "[Cu(OH)(H₂O)₅]²⁺ + e⁻ ⇌ [Cu(OH)(H₂O)₅]⁺", "what": "Reduction of Cu(III) with only water's ligands, at a net charge of +2, to Cu(II), with no proton", "about": "An equilibrium in water at 25 °C and infinite dilution, of the sort that decides what wet etches, cleans and polishes dissolve and keep in solution. A complex here has one central atom, and is given in its lowest form found, with whatever number of bound waters that has. Ions and ligands are crossed to fill series, so many of these species would really precipitate, polymerise or react further, or form too slowly to be seen, and none of that is considered.", "series": ["Reduction of M(III) with only water's ligands, at a net charge of +2, to M(II), with no proton", "Reduction of Cu(III) with only water's ligands, at a net charge of q, to Cu(II), with no proton"], "method": {"solvent": "There are two models of the water, both inside a continuum. The fuller one gives each solute 12 explicit outer waters, beyond any that are bound to its centre. The other has no outer waters. The continuum has no hydrogen bonds, and hydrates small or highly charged ions too weakly, so without outer waters a reaction that neutralises charge is often too favourable by many powers of ten.", "structures": "The learned potential OrbMol-v2, with a cheap continuum and corrections from DFT, searched the number of bound waters, the donors, the protons' places, the shape and the conformation. The lowest forms were then relaxed in B3LYP-D4 by PySCF, in C-PCM water with SMD's radii, with def2-SVP on H to F, def2-TZVP on heavier atoms (less the main groups' f functions), and diffuse functions on N, chalcogens and halogens. They were ranked by their free energy in ωB97M-V, the main method, less 8 kJ/mol for each bound water, which is our estimate of its gain from outer waters. The lowest was given outer waters, as were any close second and any likely form with one or two more bound waters, which may last only among outer ones. The lowest of those was then taken, by that method and the potential's vibrations, or by DFT's own where those were in doubt. It's used in every method. The model with no outer waters uses the form from which that cluster was begun, which needn't be its own lowest. Except under its clusters, a species is described below as it is with no outer waters.", "outer_waters": "The learned potential searched about 250 arrangements of the outer waters on that form, and B3LYP-D4 relaxed the whole of the likeliest cluster in which the solute keeps its protons and ligands. Its vibrations are from one-sided differences of DFT's forces, less the potential's estimate of their anharmonic error. A solute X has the chemical potential of X(H₂O)₁₂, less that of (H₂O)₁₂ at a twelfth of the liquid's concentration. One minimum so stands for the liquid's many arrangements. Bound waters may come off as it relaxes, which leaves more than 12 outer ones, and those further ones are subtracted at water's own chemical potential. The solute's conformation isn't searched again among the waters, so it may keep an inner hydrogen bond that they would really open. A free ligand, or an ion with only water's ligands, usually has the mean of two or three independent searches. Any CCSD(T) value with outer waters is ωB97M-V's, plus what CCSD(T) changes in the reaction without them, in which each proton is for this counted as H₃O⁺ less H₂O. There is none if a species has another form among the waters.", "free_energies": "All methods share the terms for nuclear motion: a rigid rotor with B3LYP-D4's unscaled harmonic vibrations, from differences of its forces, with Grimme's free-rotor entropy for modes under about 100 cm⁻¹. Small imaginary wavenumbers, which waters' nearly free turns often give, count as real. The terms include the spin's multiplicity and the symmetry number, which for a complex and its clusters is that of its donors on the nearest ideal polyhedron, halved if it's chiral and its ligand isn't. A linear complex has the whole molecule's, if that is larger. Other forms, conformers and orbital degeneracy aren't counted. Solutes are at 1 mol/L, and water is the pure liquid.", "energies": "Final energies are single points by PySCF, in the def2-TZVPD basis with density fitting, in SMD's continuum of water at 25 °C, with SMD18's radii for Br and I and at least 2 Å for each metal. Elements past Kr have def2's scalar-relativistic core potentials, and there is no other relativity, no spin–orbit coupling and no counterpoise correction. The second continuum is C-PCM, with 1.2 times the van der Waals radii (1.32 Å for H, and at least 2.4 Å for metals) and no surface tensions. The values in a vacuum are on the same structures. There most ions with two or more negative charges don't bind their last electrons, which only the basis holds in. Open shells are unrestricted. Several fillings of the centre's open shell were tried where its levels lie close.", "water": "With outer waters, a water molecule's chemical potential is the step from (H₂O)₁₂ to (H₂O)₁₃, by the means of about 16 searches of each. Without them, it's that of one molecule in the continuum, at 55.34 mol/L.", "protons": "With outer waters, the proton's chemical potential is calculated, as the step from (H₂O)₁₂ to H⁺(H₂O)₁₂. Without them it isn't calculated: its hydration free energy is −1112.5 kJ/mol, which Tissandier and colleagues derived from measurements (as given by Kelly, Cramer and Truhlar, J. Phys. Chem. B 111, 408).", "electrons": "The electron is at the standard hydrogen electrode, with H₂ gas at 1 bar calculated in the same method.", "properties": "Charges, spins and Wiberg's bond orders are of ωB97M-V's orbitals in SMD, in intrinsic atomic orbitals that are built on the free atoms' Hartree–Fock orbitals. The frontier levels are that calculation's too, where the lowest empty one is often a diffuse state, and the dipole is about the centre of mass.", "tests": "Of 464 species that were searched again with twice the starts, 13 came out over 14 kJ/mol lower with outer waters, which is 2.5 powers of ten in a constant, and 13 as much higher. The largest fall was 25 kJ/mol. Of 925 searches of outer waters on ions that had several, 1 ended over 25 kJ/mol above their middle one, or the lower of two. Such a stray is left out, but wouldn't be noticed in a complex with a ligand, which nearly always has only one. In 189 reactions with no outer waters, ωB97M-V/def2-QZVPPD was 2.9 kJ/mol from the main method on average (4.2% of their free energies' mean size). In 189 reactions with no outer waters, ωB97M-V by Psi4 was 0.9 kJ/mol from the main method on average (1.3% of their free energies' mean size).", "runs": "The runs below include those on rival forms, whose warnings needn't apply to the forms that are used."}, "no_value_with_outer_waters": "No cluster of [Cu(OH)(H₂O)₅]²⁺ lasted in DFT: in 15 attempts, a hydroxide or hydronium ion split off.", "results": [{"model": "with no outer waters", "equation": "[Cu(OH)(H₂O)₅]²⁺ + e⁻ ⇌ [Cu(OH)(H₂O)₅]⁺", "known_error": "Against 76 potentials that were measured, or follow from measured constants, ωB97M-V's values with no outer waters were 0.47 V off on average (83% of their mean size), with a mean error of +0.43. The other methods' average misses were: PBE0-D3(BJ) 0.36, r²SCAN-D4 0.27, LC-ωPBE-D3(BJ) 0.44, CCSD(T) 0.29 (on 12). Between like-charged cases that differ only in the ion or the ligand, the 104 changes were off by 29% of their measured mean size, and 99% of the 83 of 0.2 V or more had the right sign. Within one oxidation state, the 46 changes were off by 18% of their measured mean size, and 100% of the 35 of 0.2 V or more had the right sign. The check of ωB97M-V, whose marks were 0.3 V, 50% and 85%, was missed. For the 13 with this case's charges, the mean error was +0.54, with a standard deviation of 0.17. For the 47 with only water's ligands, the mean error was +0.43, with a standard deviation of 0.37. Too few have this ion to give an error for those.", "standard potential against the hydrogen electrode, in V": {"ωB97M-V": 2.63, "PBE0-D3(BJ)": 2.43, "r²SCAN-D4": 2.5, "LC-ωPBE-D3(BJ)": 2.48}, "agreement": "The 4 methods agree in sign, and span 0.20, or 8% of ωB97M-V's value. They share the structures and the model of the water, whose errors aren't in that spread.", "in_another_continuum": {"ωB97M-V in C-PCM": 2.8}}], "free_energy's_parts_kJ_per_mol, with H₂ as the reductant": {"ωB97M-V energy in a vacuum": 291.2, "ωB97M-V SMD solvation": 591.6, "the protons' cited hydration": -1112.5, "B3LYP-D4 nuclear motion, with spin and symmetry": -24.3, "total with no outer waters": -254.0}, "species": [{"species": "[Cu(OH)(H₂O)₅]²⁺", "spin": "triplet", "spins_tried": ["singlet", "triplet"], "ωB97M-V_⟨S²⟩": 2.004, "coordination_number": 6, "shape": "octahedral", "opposite_each_other": ["H₂O and H₂O", "H₂O and H₂O", "H₂O and OH"], "bonds_to_the_centre": [{"donor": "H₂O", "B3LYP-D4_lengths_Å": [2.013, 2.014, 2.023, 2.024, 2.285], "ωB97M-V_bond_orders": [0.18, 0.18, 0.18, 0.18, 0.08]}, {"donor": "OH", "B3LYP-D4_lengths_Å": [2.413], "ωB97M-V_bond_orders": [0.07]}], "ωB97M-V_charges_e": {"Cu": 1.48, "H₂O, on average": 0.1, "OH": 0.03}, "ωB97M-V_spin_on_the_centre": 0.8, "most_positive_proton": {"on": "O", "ωB97M-V_charge_e": 0.444, "B3LYP-D4_bond_length_Å": 0.973}, "ωB97M-V_levels_eV": {"highest filled": -11.189, "lowest empty": -2.342}, "ωB97M-V_dipole_D": 7.08, "ωB97M-V_SMD_solvation_energy_kJ_per_mol": -944.0, "B3LYP-D4_zero_point_energy_kJ_per_mol": 351.8, "symmetry_number": 4, "searched": {"relaxations by the learned potential": 660, "constitutions ranked by DFT": 20, "forms that DFT began to relax": 18}, "other_forms": [{"form": "[Cu(OH)(H₂O)₄]²⁺", "spin": "triplet", "shape": "square pyramidal", "donors": {"H₂O": 4, "OH": 1}, "free_energy_above_it_with_no_outer_waters_kJ_per_mol": {"ωB97M-V": 12.4, "PBE0-D3(BJ)": 8.5, "r²SCAN-D4": -8.6, "LC-ωPBE-D3(BJ)": 7.4}}, {"form": "[Cu(OH)(H₂O)₅]²⁺", "spin": "singlet", "shape": "octahedral", "donors": {"H₂O": 5, "OH": 1}, "free_energy_above_it_with_no_outer_waters_kJ_per_mol": {"ωB97M-V": 68.5, "PBE0-D3(BJ)": 59.2, "r²SCAN-D4": -10.6, "LC-ωPBE-D3(BJ)": 62.2}}], "B3LYP-D4_harmonic_wavenumbers_cm⁻¹": "56 77 80 84 89 91 96 106 114 132 151 164 174 174 186 195 216 228 319 377 385 396 402 431 511 519 525 531 667 676 695 704 1574 1583 1584 1587 1588 3644 3724 3728 3728 3732 3761 3797 3800 3802 3802 3838", "B3LYP-D4_atoms_Å": "Cu 0.000 0.000 0.000; O 1.855 -0.586 -0.518; O 0.413 -0.363 2.218; O -0.471 0.458 -2.322; O -1.875 0.625 0.381; O -0.713 -1.863 -0.344; O 0.684 1.898 0.145; H 2.129 -1.435 -0.129; H 2.547 0.053 -0.273; H 1.048 -1.072 2.411; H -0.371 -0.580 2.747; H 0.272 0.157 -2.894; H -2.516 -0.102 0.470; H -1.963 1.155 1.192; H -0.737 -2.413 0.458; H -0.198 -2.372 -0.994; H 0.021 2.574 -0.076; H 0.991 2.116 1.042"}, {"species": "[Cu(OH)(H₂O)₅]⁺", "spin": "doublet", "spins_tried": ["doublet"], "ωB97M-V_⟨S²⟩": 0.751, "coordination_number": 6, "shape": "octahedral", "opposite_each_other": ["H₂O and H₂O", "H₂O and H₂O", "H₂O and OH"], "bonds_to_the_centre": [{"donor": "OH", "B3LYP-D4_lengths_Å": [1.881], "ωB97M-V_bond_orders": [0.37]}, {"donor": "H₂O", "B3LYP-D4_lengths_Å": [2.039, 2.149, 2.152, 2.328, 2.335], "ωB97M-V_bond_orders": [0.15, 0.12, 0.12, 0.08, 0.08]}], "ωB97M-V_charges_e": {"Cu": 1.43, "H₂O, on average": 0.06, "OH": -0.75}, "ωB97M-V_spin_on_the_centre": 0.77, "most_positive_proton": {"on": "O", "ωB97M-V_charge_e": 0.438, "B3LYP-D4_bond_length_Å": 0.972}, "ωB97M-V_levels_eV": {"highest filled": -10.103, "lowest empty": -0.353}, "ωB97M-V_dipole_D": 8.16, "ωB97M-V_SMD_solvation_energy_kJ_per_mol": -352.3, "B3LYP-D4_zero_point_energy_kJ_per_mol": 347.7, "symmetry_number": 4, "searched": {"relaxations by the learned potential": 264, "constitutions ranked by DFT": 8, "forms that DFT began to relax": 6}, "other_forms": [{"form": "[Cu(OH)(H₂O)₄]⁺", "spin": "doublet", "shape": "square pyramidal", "donors": {"H₂O": 4, "OH": 1}, "free_energy_above_it_with_no_outer_waters_kJ_per_mol": {"ωB97M-V": 1.3, "PBE0-D3(BJ)": -1.6, "r²SCAN-D4": 2.1, "LC-ωPBE-D3(BJ)": -4.8}}, {"form": "[Cu(OH)(H₂O)₃]⁺", "spin": "doublet", "shape": "square planar", "donors": {"H₂O": 3, "OH": 1}, "free_energy_above_it_with_no_outer_waters_kJ_per_mol": {"ωB97M-V": 13.3, "PBE0-D3(BJ)": 8.0, "r²SCAN-D4": 15.1, "LC-ωPBE-D3(BJ)": 2.7}}], "B3LYP-D4_harmonic_wavenumbers_cm⁻¹": "13 37 50 62 71 83 84 97 101 110 129 134 151 162 175 178 196 231 294 296 318 345 387 394 446 452 493 517 540 549 653 791 1571 1572 1576 1578 1586 3745 3749 3750 3761 3761 3803 3817 3824 3825 3839 3840", "B3LYP-D4_atoms_Å": "Cu 0.000 0.000 0.000; O 2.136 0.075 -0.254; O 0.059 1.997 0.409; O -2.119 0.163 0.315; O -0.196 -1.829 -0.396; O 0.339 -0.341 2.278; O -0.215 0.677 -2.225; H 2.414 -0.294 -1.109; H 0.682 -2.225 -0.498; H 0.967 2.335 0.479; H -2.536 -0.701 0.165; H 0.386 1.396 -2.479; H 0.533 -1.280 2.428; H -2.540 0.758 -0.326; H 0.012 -0.055 -2.818; H -0.367 2.226 1.252; H 1.112 0.129 2.629; H 2.594 -0.463 0.412", "its_clusters_with_outer_waters": [{"hydrogen_bonds_given_to_the_outer_waters": 11, "hydrogen_bonds_taken_from_them": 6, "ωB97M-V_charge_on_them_e": 0.24, "B3LYP-D4_bonds_to_the_centre_Å": {"OH": [1.935], "H₂O": [2.023, 2.066, 2.077, 2.484, 2.528]}, "ωB97M-V_chemical_potential_less_that_with_no_outer_waters_kJ_per_mol": -20.0}, {"hydrogen_bonds_given_to_the_outer_waters": 11, "hydrogen_bonds_taken_from_them": 4, "ωB97M-V_charge_on_them_e": 0.32, "B3LYP-D4_bonds_to_the_centre_Å": {"OH": [1.938], "H₂O": [2.004, 2.047, 2.059, 2.49, 2.572]}, "ωB97M-V_chemical_potential_less_that_with_no_outer_waters_kJ_per_mol": -29.3}, {"its_form_in_this_cluster": {"form": "[Cu(OH)(H₂O)₄]⁺", "spin": "doublet", "shape": "square pyramidal", "donors": {"H₂O": 4, "OH": 1}}, "hydrogen_bonds_given_to_the_outer_waters": 8, "hydrogen_bonds_taken_from_them": 4, "ωB97M-V_charge_on_them_e": 0.22, "B3LYP-D4_bonds_to_the_centre_Å": {"OH": [1.92], "H₂O": [2.023, 2.04, 2.059, 2.312]}, "ωB97M-V_chemical_potential_less_that_with_no_outer_waters_kJ_per_mol": -19.6}], "the_first_cluster's_B3LYP-D4_atoms_Å": "Cu 0.000 0.000 0.000; O 2.479 0.419 -0.257; O -0.258 1.944 0.499; O -2.422 -0.206 0.513; O 0.123 -1.841 -0.582; O 0.385 -0.482 1.971; O -0.355 0.602 -1.956; H 2.806 -0.144 -0.995; H 0.905 -2.271 -0.192; H 0.546 2.476 0.283; H -2.532 -1.178 0.439; H 0.062 1.467 -2.233; H -0.173 -1.239 2.304; H -2.818 0.170 -0.307; H -0.025 -0.088 -2.581; H -0.398 2.038 1.478; H 1.334 -0.769 2.070; H 2.811 -0.017 0.559; O 0.696 2.955 -2.677; H 1.307 3.131 -1.922; H 1.264 2.892 -3.459; O 4.704 -1.281 4.073; H 4.574 -2.059 4.639; H 5.639 -1.320 3.818; O 0.678 -1.640 -3.087; H 0.245 -2.285 -3.665; H 0.419 -1.870 -2.129; O 3.222 -1.433 -2.182; H 2.394 -1.551 -2.710; H 3.953 -1.386 -2.816; O 2.963 -1.159 1.945; H 3.603 -1.245 2.690; H 3.030 -1.968 1.386; O -2.033 -2.931 0.361; H -1.176 -2.614 -0.079; H -2.364 -3.685 -0.147; O -0.610 1.817 3.186; H -0.154 0.964 3.019; H -1.566 1.570 3.177; O -3.113 0.833 -1.949; H -2.137 0.828 -2.083; H -3.362 1.769 -1.938; O -1.135 -2.509 2.882; H -1.571 -2.791 2.040; H -1.851 -2.166 3.438; O -3.222 1.007 2.812; H -3.566 0.342 3.427; H -3.001 0.509 1.984; O 2.095 3.038 -0.351; H 2.451 2.111 -0.299; H 2.725 3.617 0.102; O 2.781 -3.061 0.010; H 3.072 -2.600 -0.811; H 3.133 -3.961 -0.047"}], "notes_on_the_results": {"doubts": ["[Cu(OH)(H₂O)₅]²⁺: Its OH has a spin population of 1.0 in ωB97M-V, and so is largely a radical. The centre's oxidation state is only formal."]}, "run_times": ["a search by a learned potential (OrbMol-v2, with a cheap continuum), with single points by B3LYP-D4 in C-PCM water in PySCF, 5 runs (3 to 18 atoms): 18 to 200 s each on 8 vCPUs (AMD EPYC, Intel Xeon).", "relaxation of the likeliest forms by B3LYP-D4 in C-PCM water, in PySCF, 7 runs (12 to 18 atoms): 180 to 1,647 s each on 8 vCPUs (AMD EPYC).", "a search by a learned potential (OrbMol-v2, with a cheap continuum), with single points and forces by B3LYP-D4 in C-PCM water in PySCF, 3 runs (18 atoms): 134 to 218 s each on 8 vCPUs (AMD EPYC, Intel Xeon).", "relaxation of the likeliest forms by B3LYP-D4 in C-PCM water, in PySCF (3 atoms): 17 s on 4 vCPUs (AMD EPYC).", "vibrations by B3LYP-D4 in C-PCM water, in PySCF, 3 runs (2 to 12 atoms): 5 to 229 s each on 4 vCPUs (AMD EPYC).", "def2-TZVPD single points in PySCF, in four functionals in SMD water, and in ωB97M-V also in C-PCM and a vacuum, 15 runs (2 to 18 atoms): 5 to 741 s each on 4 vCPUs (AMD EPYC, Intel Xeon).", "vibrations by B3LYP-D4 in C-PCM water, in PySCF, 6 runs (15 to 18 atoms): 246 to 338 s each on 16 vCPUs (AMD EPYC, Intel Xeon).", "a search of outer waters by a learned potential (OrbMol-v2, with a cheap continuum), 6 runs (54 atoms): 1,030 to 1,251 s each on 32 vCPUs (AMD EPYC).", "relaxation with outer waters by B3LYP-D4 in C-PCM water, in PySCF, 6 runs (54 atoms): 913 to 1,215 s each on 16 vCPUs (AMD EPYC, Intel Xeon).", "vibrations with outer waters by B3LYP-D4 in C-PCM water, in PySCF, 9 runs (54 atoms): 1,532 to 1,948 s each on 32 vCPUs (AMD EPYC, Intel Xeon).", "def2-TZVPD single points in PySCF, in three functionals in SMD water, 3 runs (54 atoms): 1,345 to 1,596 s each on 16 vCPUs (AMD EPYC).", "relaxation by B3LYP-D4 in C-PCM water, in PySCF (2 atoms): 17 s on 4 vCPUs (AMD EPYC)."]}